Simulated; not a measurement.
{"material": "amorphous Zr₀.₈La₀.₂O₁.₉ on GaN", "family": "amorphous insulators on GaN and silicon carbide", "design": {"channel": "GaN", "host": "Zr", "guest": "La", "share": 0.2, "nitrogen": 0}, "what": "one periodic stack of partly crystallised Zr₀.₈La₀.₂O₁.₉ and GaN(0001), with two interfaces", "formula": "Ga120La8Zr32H18N120O85", "method": "Quenched from the melt with the learned potential PET-MAD, and partly relaxed in r²SCAN with the channel's inner planes held. The barriers use this stack's line-up, HSE06 edges for the channel, and dielectric-dependent PBE0 edges for the vibrating glass. The channel is two mirrored halves, whose backs are capped with hydrogen and face each other across a gap.", "check_against_measurements": {"summary": "Barriers for holes were compared with 18 photoemission values from three groups, mostly of simple oxides on GaN. A change of insulator within one group's values was 0.63 eV off, against 1.03 eV for predicting no change, but among the metal oxides alone it was hardly better than predicting no change. Barriers for electrons failed the same check (1.6 eV off, no better than no change), and oxynitrides, the interface's own dipole and the other properties are unchecked.", "properties": {"barrier for holes": {"bar": "missed, with an error in a change of 0.63 eV, where 0.5 was allowed and predicting no change gives 1.03", "least_change_taken_as_resolved": "0.65 eV"}}, "failed": {"barrier for electrons": "an error in a change of 1.63 eV, against a bar of 0.50 and 1.60 for predicting no change"}}, "known_limit": "Against 12 measured cases on GaN and SiC, ten of this method's conduction edges were within about 0.8 eV, as often high as low. MgO's was about 3 eV too low, and that of an oxide of Al and Ti 1.5 eV too high. So a change in the barrier for electrons between insulators was no better than predicting none.", "caveats": ["By our own rule, a cell is partly crystallised if its cations' strongest Bragg peak is over half a perfect crystal's. Glassy ones have 0.15 to 0.4 of it, and some lie between.", "The hybrid's gaps of these glasses can miss those of real films by about 2 eV either way. Silica's is 9.9 eV against a measured 8.9 (Afanas'ev and Stesmans, 2000), and MgO's barriers on GaN are 2.3 eV for holes and 0.1 for electrons, against a measured 1.2 and 2.8 (Supardan and colleagues, 2019)."], "against_photoemission": "This very pair wasn't compared. In the check's ZrO₂ on GaN, the insulator's conduction edge over the channel's valence edge is 0.32 eV below one group's measured value, and the barrier for holes is 0.75 eV above one group's measured value. This design may miss by another amount.", "quench_ps": 13.8, "partly_crystallised": true, "strongest_bragg_peak_of_the_cations": 0.514, "barriers_ev": {"electrons": 1.45, "holes": 1.1}, "r2scan_gap_at_one_k_point_ev": 2.371, "largest_force_left_ev_angstrom": 0.077, "structure_from_learned_potential": {"lattice_angstrom": [[9.567, 5.524, 0.0], [-9.567, 5.524, 0.0], [0.0, 0.0, 46.705]], "sites_fractional": [["Ga", 0.005, 0.503, 0.599], ["Ga", 0.1741, 0.8328, 0.5994], ["Ga", 0.9972, 0.0055, 0.6022], ["Ga", 0.1624, 0.3323, 0.6003], ["Ga", 0.3339, 0.6633, 0.5997], ["Ga", 0.3264, 0.1608, 0.6009], ["Ga", 0.501, 0.4971, 0.6007], ["Ga", 0.6638, 0.8325, 0.6029], ["Ga", 0.4986, 0.0062, 0.6001], ["Ga", 0.672, 0.3365, 0.6003], ["Ga", 0.8358, 0.6686, 0.6016], ["Ga", 0.8253, 0.1638, 0.5995], ["N", 0.1705, 0.6665, 0.5853], ["N", 0.3332, 0.0007, 0.5856], ["N", 0.163, 0.167, 0.587], ["N", 0.3336, 0.4954, 0.5868], ["N", 0.4999, 0.8355, 0.5882], ["N", 0.4991, 0.33, 0.588], ["N", 0.6671, 0.6674, 0.5882], ["N", 0.8286, 0.9962, 0.5874], ["N", 0.6651, 0.1692, 0.5857], ["N", 0.8374, 0.5051, 0.5866], ["N", 0.0035, 0.8379, 0.5893], ["N", 0.9959, 0.3311, 0.5868], ["Ga", 0.1673, 0.6668, 0.5443], ["Ga", 0.3337, 0.0004, 0.5446], ["Ga", 0.1662, 0.1665, 0.5453], ["Ga", 0.3334, 0.499, 0.545], ["Ga", 0.5005, 0.834, 0.5457], ["Ga", 0.4997, 0.3325, 0.5457], ["Ga", 0.6669, 0.6672, 0.5457], ["Ga", 0.8327, 0.9989, 0.5454], ["Ga", 0.6664, 0.1671, 0.5446], ["Ga", 0.8337, 0.5008, 0.545], ["Ga", 0.0005, 0.8343, 0.546], ["Ga", 0.9995, 0.3329, 0.5449], ["N", 0.0, 0.5, 0.5314], ["N", 0.1667, 0.8333, 0.5314], ["N", 0.0, 0.0, 0.5314], ["N", 0.1667, 0.3333, 0.5314], ["N", 0.3333, 0.6667, 0.5314], ["N", 0.3333, 0.1667, 0.5314], ["N", 0.5, 0.5, 0.5314], ["N", 0.6667, 0.8333, 0.5314], ["N", 0.5, 0.0, 0.5314], ["N", 0.6667, 0.3333, 0.5314], ["N", 0.8333, 0.6667, 0.5314], ["N", 0.8333, 0.1667, 0.5314], ["Ga", 0.0, 0.5, 0.4895], ["Ga", 0.1667, 0.8333, 0.4895], ["Ga", 0.0, 0.0, 0.4895], ["Ga", 0.1667, 0.3333, 0.4895], ["Ga", 0.3333, 0.6667, 0.4895], ["Ga", 0.3333, 0.1667, 0.4895], ["Ga", 0.5, 0.5, 0.4895], ["Ga", 0.6667, 0.8333, 0.4895], ["Ga", 0.5, 0.0, 0.4895], ["Ga", 0.6667, 0.3333, 0.4895], ["Ga", 0.8333, 0.6667, 0.4895], ["Ga", 0.8333, 0.1667, 0.4895], ["N", 0.1667, 0.6667, 0.4758], ["N", 0.3333, 1.0, 0.4758], ["N", 0.1667, 0.1667, 0.4758], ["N", 0.3333, 0.5, 0.4758], ["N", 0.5, 0.8333, 0.4758], ["N", 0.5, 0.3333, 0.4758], ["N", 0.6667, 0.6667, 0.4758], ["N", 0.8333, 1.0, 0.4758], ["N", 0.6667, 0.1667, 0.4758], ["N", 0.8333, 0.5, 0.4758], ["N", 0.0, 0.8333, 0.4758], ["N", 1.0, 0.3333, 0.4758], ["Ga", 0.1667, 0.6667, 0.4339], ["Ga", 0.3333, 1.0, 0.4339], ["Ga", 0.1667, 0.1667, 0.4339], ["Ga", 0.3333, 0.5, 0.4339], ["Ga", 0.5, 0.8333, 0.4339], ["Ga", 0.5, 0.3333, 0.4339], ["Ga", 0.6667, 0.6667, 0.4339], ["Ga", 0.8333, 1.0, 0.4339], ["Ga", 0.6667, 0.1667, 0.4339], ["Ga", 0.8333, 0.5, 0.4339], ["Ga", 0.0, 0.8333, 0.4339], ["Ga", 1.0, 0.3333, 0.4339], ["N", 0.0, 0.5, 0.4202], ["N", 0.1667, 0.8333, 0.4202], ["N", 0.0, 0.0, 0.4202], ["N", 0.1667, 0.3333, 0.4202], ["N", 0.3333, 0.6667, 0.4202], ["N", 0.3333, 0.1667, 0.4202], ["N", 0.5, 0.5, 0.4202], ["N", 0.6667, 0.8333, 0.4202], ["N", 0.5, 0.0, 0.4202], ["N", 0.6667, 0.3333, 0.4202], ["N", 0.8333, 0.6667, 0.4202], ["N", 0.8333, 0.1667, 0.4202], ["Ga", 0.0, 0.5, 0.3783], ["Ga", 0.1667, 0.8333, 0.3783], ["Ga", 0.0, 0.0, 0.3783], ["Ga", 0.1667, 0.3333, 0.3783], ["Ga", 0.3333, 0.6667, 0.3783], ["Ga", 0.3333, 0.1667, 0.3783], ["Ga", 0.5, 0.5, 0.3783], ["Ga", 0.6667, 0.8333, 0.3783], ["Ga", 0.5, 0.0, 0.3783], ["Ga", 0.6667, 0.3333, 0.3783], ["Ga", 0.8333, 0.6667, 0.3783], ["Ga", 0.8333, 0.1667, 0.3783], ["N", 0.1667, 0.6667, 0.3646], ["N", 0.3333, 1.0, 0.3646], ["N", 0.1667, 0.1667, 0.3646], ["N", 0.3333, 0.5, 0.3646], ["N", 0.5, 0.8333, 0.3646], ["N", 0.5, 0.3333, 0.3646], ["N", 0.6667, 0.6667, 0.3646], ["N", 0.8333, 1.0, 0.3646], ["N", 0.6667, 0.1667, 0.3646], ["N", 0.8333, 0.5, 0.3646], ["N", 0.0, 0.8333, 0.3646], ["N", 1.0, 0.3333, 0.3646], ["H", 0.3333, 1.0, 0.3428], ["H", 0.1667, 0.1667, 0.3428], ["H", 0.3333, 0.5, 0.3428], ["H", 0.5, 0.8333, 0.3428], ["H", 0.6667, 0.6667, 0.3428], ["H", 0.6667, 0.1667, 0.3428], ["H", 0.8333, 0.5, 0.3428], ["H", 0.0, 0.8333, 0.3428], ["H", 1.0, 0.3333, 0.3428], ["Ga", 0.0031, 0.4978, 0.0008], ["Ga", 0.1657, 0.8296, 0.9987], ["Ga", 0.002, 0.0004, 0.0009], ["Ga", 0.1711, 0.3336, 0.0018], ["Ga", 0.3357, 0.6664, 0.0002], ["Ga", 0.3309, 0.1621, 0.0004], ["Ga", 0.5025, 0.4995, 0.9994], ["Ga", 0.6675, 0.833, 0.0001], ["Ga", 0.5003, 0.9986, 0.0011], ["Ga", 0.6637, 0.3286, 0.0], ["Ga", 0.8332, 0.6691, 0.0009], ["Ga", 0.8363, 0.166, 0.0012], ["N", 0.1688, 0.6665, 0.0137], ["N", 0.3317, 0.9956, 0.0136], ["N", 0.1674, 0.1655, 0.0145], ["N", 0.338, 0.5015, 0.014], ["N", 0.5013, 0.8328, 0.0137], ["N", 0.4979, 0.33, 0.0135], ["N", 0.6668, 0.6665, 0.014], ["N", 0.834, 0.9981, 0.014], ["N", 0.6672, 0.1652, 0.0143], ["N", 0.8328, 0.4985, 0.0123], ["N", 0.003, 0.8335, 0.0138], ["N", 0.0028, 0.3326, 0.0143], ["Ga", 0.1674, 0.6673, 0.0555], ["Ga", 0.3327, 0.9991, 0.0555], ["Ga", 0.1669, 0.1664, 0.056], ["Ga", 0.3346, 0.5006, 0.0557], ["Ga", 0.5003, 0.8332, 0.0556], ["Ga", 0.4996, 0.333, 0.0554], ["Ga", 0.6665, 0.6666, 0.0556], ["Ga", 0.8333, 0.9995, 0.0557], ["Ga", 0.6666, 0.1666, 0.0558], ["Ga", 0.8331, 0.4997, 0.0552], ["Ga", 0.0011, 0.8336, 0.0556], ["Ga", 0.0004, 0.3333, 0.056], ["N", 0.0, 0.5, 0.0693], ["N", 0.1667, 0.8333, 0.0693], ["N", 0.0, 0.0, 0.0693], ["N", 0.1667, 0.3333, 0.0693], ["N", 0.3333, 0.6667, 0.0693], ["N", 0.3333, 0.1667, 0.0693], ["N", 0.5, 0.5, 0.0693], ["N", 0.6667, 0.8333, 0.0693], ["N", 0.5, 0.0, 0.0693], ["N", 0.6667, 0.3333, 0.0693], ["N", 0.8333, 0.6667, 0.0693], ["N", 0.8333, 0.1667, 0.0693], ["Ga", 0.0, 0.5, 0.1112], ["Ga", 0.1667, 0.8333, 0.1112], ["Ga", 0.0, 0.0, 0.1112], ["Ga", 0.1667, 0.3333, 0.1112], ["Ga", 0.3333, 0.6667, 0.1112], ["Ga", 0.3333, 0.1667, 0.1112], ["Ga", 0.5, 0.5, 0.1112], ["Ga", 0.6667, 0.8333, 0.1112], ["Ga", 0.5, 0.0, 0.1112], ["Ga", 0.6667, 0.3333, 0.1112], ["Ga", 0.8333, 0.6667, 0.1112], ["Ga", 0.8333, 0.1667, 0.1112], ["N", 0.1667, 0.6667, 0.1249], ["N", 0.3333, 1.0, 0.1249], ["N", 0.1667, 0.1667, 0.1249], ["N", 0.3333, 0.5, 0.1249], ["N", 0.5, 0.8333, 0.1249], ["N", 0.5, 0.3333, 0.1249], ["N", 0.6667, 0.6667, 0.1249], ["N", 0.8333, 1.0, 0.1249], ["N", 0.6667, 0.1667, 0.1249], ["N", 0.8333, 0.5, 0.1249], ["N", 0.0, 0.8333, 0.1249], ["N", 1.0, 0.3333, 0.1249], ["Ga", 0.1667, 0.6667, 0.1668], ["Ga", 0.3333, 1.0, 0.1668], ["Ga", 0.1667, 0.1667, 0.1668], ["Ga", 0.3333, 0.5, 0.1668], ["Ga", 0.5, 0.8333, 0.1668], ["Ga", 0.5, 0.3333, 0.1668], ["Ga", 0.6667, 0.6667, 0.1668], ["Ga", 0.8333, 1.0, 0.1668], ["Ga", 0.6667, 0.1667, 0.1668], ["Ga", 0.8333, 0.5, 0.1668], ["Ga", 0.0, 0.8333, 0.1668], ["Ga", 1.0, 0.3333, 0.1668], ["N", 0.0, 0.5, 0.1805], ["N", 0.1667, 0.8333, 0.1805], ["N", 0.0, 0.0, 0.1805], ["N", 0.1667, 0.3333, 0.1805], ["N", 0.3333, 0.6667, 0.1805], ["N", 0.3333, 0.1667, 0.1805], ["N", 0.5, 0.5, 0.1805], ["N", 0.6667, 0.8333, 0.1805], ["N", 0.5, 0.0, 0.1805], ["N", 0.6667, 0.3333, 0.1805], ["N", 0.8333, 0.6667, 0.1805], ["N", 0.8333, 0.1667, 0.1805], ["Ga", 0.0, 0.5, 0.2224], ["Ga", 0.1667, 0.8333, 0.2224], ["Ga", 0.0, 0.0, 0.2224], ["Ga", 0.1667, 0.3333, 0.2224], ["Ga", 0.3333, 0.6667, 0.2224], ["Ga", 0.3333, 0.1667, 0.2224], ["Ga", 0.5, 0.5, 0.2224], ["Ga", 0.6667, 0.8333, 0.2224], ["Ga", 0.5, 0.0, 0.2224], ["Ga", 0.6667, 0.3333, 0.2224], ["Ga", 0.8333, 0.6667, 0.2224], ["Ga", 0.8333, 0.1667, 0.2224], ["N", 0.1667, 0.6667, 0.2361], ["N", 0.3333, 1.0, 0.2361], ["N", 0.1667, 0.1667, 0.2361], ["N", 0.3333, 0.5, 0.2361], ["N", 0.5, 0.8333, 0.2361], ["N", 0.5, 0.3333, 0.2361], ["N", 0.6667, 0.6667, 0.2361], ["N", 0.8333, 1.0, 0.2361], ["N", 0.6667, 0.1667, 0.2361], ["N", 0.8333, 0.5, 0.2361], ["N", 0.0, 0.8333, 0.2361], ["N", 1.0, 0.3333, 0.2361], ["H", 0.3333, 1.0, 0.258], ["H", 0.1667, 0.1667, 0.258], ["H", 0.3333, 0.5, 0.258], ["H", 0.5, 0.8333, 0.258], ["H", 0.6667, 0.6667, 0.258], ["H", 0.6667, 0.1667, 0.258], ["H", 0.8333, 0.5, 0.258], ["H", 0.0, 0.8333, 0.258], ["H", 1.0, 0.3333, 0.258], ["Zr", 0.9635, 0.1812, 0.6631], ["O", 0.0937, 0.2986, 0.9131], ["Zr", 0.8439, 0.8501, 0.9354], ["O", 0.4393, 0.8886, 0.8477], ["Zr", 0.2083, 0.6812, 0.6656], ["O", 0.0476, 0.9454, 0.7191], ["O", 0.5044, 0.4963, 0.6415], ["La", 0.1208, 0.5761, 0.7763], ["O", 0.3032, 0.1306, 0.9611], ["O", 0.9718, 0.3595, 0.7493], ["O", 0.6164, 0.5155, 0.7654], ["O", 0.7003, 0.4993, 0.6885], ["Zr", 0.5636, 0.3919, 0.9321], ["Zr", 0.6794, 0.1512, 0.938], ["Zr", 0.9884, 0.2044, 0.7681], ["Zr", 0.4536, 0.7007, 0.8173], ["Zr", 0.5013, 0.7675, 0.9292], ["O", 0.6593, 0.7199, 0.911], ["Zr", 0.5713, 0.0277, 0.8754], ["O", 0.7842, 0.4881, 0.9193], ["O", 0.8969, 0.3429, 0.684], ["O", 0.9107, 0.5134, 0.8061], ["O", 0.1645, 0.8188, 0.9579], ["O", 0.0278, 0.5303, 0.6382], ["O", 0.0015, 0.0103, 0.961], ["O", 0.3032, 0.3146, 0.8576], ["O", 0.408, 0.8295, 0.6857], ["O", 0.787, 0.2254, 0.8988], ["O", 0.098, 0.3456, 0.7988], ["O", 0.7701, 0.7544, 0.7054], ["O", 0.8548, 0.7013, 0.9614], ["O", 0.3606, 0.2988, 0.9165], ["Zr", 0.2282, 0.1664, 0.7203], ["O", 0.0322, 0.3546, 0.8597], ["Zr", 0.202, 0.3915, 0.8348], ["O", 0.2305, 0.5387, 0.6916], ["O", 0.8401, 0.8167, 0.8587], ["O", 0.4431, 0.2605, 0.7979], ["Zr", 0.8413, 0.962, 0.8276], ["O", 0.6391, 0.2971, 0.9604], ["La", 0.4009, 0.9703, 0.7302], ["O", 0.7997, 0.1375, 0.6385], ["O", 0.0736, 0.57, 0.9087], ["Zr", 0.6547, 0.6376, 0.8708], ["O", 0.4943, 0.6048, 0.6914], ["O", 0.2485, 0.0068, 0.7602], ["O", 0.8326, 0.6676, 0.6422], ["O", 0.1895, 0.3387, 0.9624], ["O", 0.7502, 0.0371, 0.8583], ["O", 0.9197, 0.6829, 0.7508], ["Zr", 0.939, 0.1797, 0.8827], ["Zr", 0.6666, 0.6633, 0.6666], ["O", 0.9658, 0.0263, 0.907], ["Zr", 0.3233, 0.4636, 0.665], ["O", 0.4945, 0.9972, 0.9607], ["O", 0.7837, 0.0232, 0.6864], ["O", 0.7018, 0.3604, 0.6392], ["La", 0.6744, 0.3468, 0.7886], ["Zr", 0.1599, 0.174, 0.9345], ["O", 0.9651, 0.7887, 0.9107], ["O", 0.2599, 0.7274, 0.738], ["O", 0.5799, 0.4296, 0.8859], ["O", 0.7407, 0.3854, 0.7383], ["Zr", 0.8641, 0.9614, 0.7186], ["La", 0.2359, 0.7015, 0.8731], ["O", 0.3404, 0.6009, 0.9076], ["O", 0.032, 0.1578, 0.7041], ["O", 0.1814, 0.2257, 0.7594], ["Zr", 0.97, 0.6342, 0.9355], ["O", 0.1411, 0.3278, 0.6407], ["Zr", 0.3271, 0.9829, 0.9358], ["O", 0.5066, 0.1511, 0.9112], ["Zr", 0.868, 0.5024, 0.6638], ["La", 0.489, 0.2404, 0.6684], ["O", 0.5193, 0.6831, 0.8567], ["Zr", 0.1776, 0.4897, 0.9349], ["Zr", 0.3949, 0.3813, 0.771], ["O", 0.6048, 0.1218, 0.6979], ["O", 0.0532, 0.7535, 0.8582], ["Zr", 0.5975, 0.9725, 0.6669], ["O", 0.0352, 0.6749, 0.6835], ["O", 0.3054, 0.2987, 0.6857], ["O", 0.4317, 0.8332, 0.7897], ["O", 0.9477, 0.872, 0.8058], ["O", 0.0282, 0.5115, 0.9614], ["O", 0.0179, 0.09, 0.8523], ["O", 0.6596, 0.8286, 0.8052], ["Zr", 0.0416, 0.8814, 0.7641], ["O", 0.9181, 0.9783, 0.7605], ["O", 0.9887, 0.028, 0.6425], ["Zr", 0.9379, 0.6959, 0.8228], ["O", 0.6462, 0.8169, 0.6439], ["O", 0.4219, 0.2893, 0.7358], ["O", 0.2069, 0.8265, 0.6382], ["O", 0.533, 0.4985, 0.9607], ["O", 0.321, 0.6264, 0.6384], ["O", 0.6325, 0.9676, 0.914], ["Zr", 0.7393, 0.5705, 0.7311], ["Zr", 0.3879, 0.2184, 0.8768], ["O", 0.242, 0.5966, 0.83], ["O", 0.3035, 0.0531, 0.6971], ["O", 0.3938, 0.4989, 0.809], ["O", 0.3449, 0.6589, 0.9604], ["O", 0.8336, 0.1007, 0.799], ["O", 0.5674, 0.1955, 0.8557], ["O", 0.5707, 0.8448, 0.7378], ["O", 0.8271, 0.17, 0.9623], ["O", 0.7432, 0.5571, 0.8414], ["O", 0.3446, 0.5281, 0.7534], ["La", 0.1077, 0.926, 0.6662], ["O", 0.2142, 0.0414, 0.907], ["Zr", 0.0563, 0.9375, 0.8752], ["Zr", 0.798, 0.2585, 0.72], ["Zr", 0.6419, 0.9595, 0.7744], ["O", 0.2531, 0.0354, 0.8536], ["O", 0.3007, 0.1297, 0.6392], ["O", 0.6694, 0.8298, 0.9602], ["Zr", 0.3917, 0.664, 0.723], ["La", 0.7826, 0.4046, 0.8723], ["O", 0.3735, 0.8632, 0.9084], ["La", 0.3533, 0.006, 0.8082], ["O", 0.7955, 0.0965, 0.7419], ["O", 0.121, 0.7847, 0.7955], ["O", 0.5743, 0.1007, 0.7747], ["O", 0.5137, 0.0404, 0.6391]]}, "structure_after_r2scan": {"lattice_angstrom": [[9.567, 5.524, 0.0], [-9.567, 5.524, 0.0], [0.0, 0.0, 46.705]], "sites_fractional": [["Ga", 0.0032, 0.5028, 0.5991], ["Ga", 0.173, 0.833, 0.5996], ["Ga", 0.9963, 0.0057, 0.6022], ["Ga", 0.1611, 0.3319, 0.6003], ["Ga", 0.3325, 0.6632, 0.5997], ["Ga", 0.3258, 0.1608, 0.6008], ["Ga", 0.4996, 0.4969, 0.6006], ["Ga", 0.6626, 0.8328, 0.6028], ["Ga", 0.4978, 0.0059, 0.6], ["Ga", 0.6705, 0.336, 0.6003], ["Ga", 0.8344, 0.6687, 0.6016], ["Ga", 0.8249, 0.1639, 0.5995], ["N", 0.1692, 0.6665, 0.5854], ["N", 0.3323, 0.0004, 0.5855], ["N", 0.1622, 0.1669, 0.5868], ["N", 0.3325, 0.4955, 0.5868], ["N", 0.4987, 0.8351, 0.588], ["N", 0.4983, 0.3302, 0.5878], ["N", 0.6658, 0.6674, 0.5881], ["N", 0.8279, 0.9963, 0.5872], ["N", 0.6645, 0.1693, 0.5856], ["N", 0.836, 0.505, 0.5866], ["N", 0.0025, 0.838, 0.5892], ["N", 0.9952, 0.3315, 0.5867], ["Ga", 0.1672, 0.6669, 0.5444], ["Ga", 0.3336, 0.0003, 0.5446], ["Ga", 0.166, 0.1665, 0.5453], ["Ga", 0.3332, 0.499, 0.5451], ["Ga", 0.5004, 0.834, 0.5457], ["Ga", 0.4996, 0.3325, 0.5457], ["Ga", 0.6667, 0.6672, 0.5458], ["Ga", 0.8326, 0.9989, 0.5455], ["Ga", 0.6664, 0.1672, 0.5446], ["Ga", 0.8336, 0.5009, 0.5451], ["Ga", 0.0004, 0.8344, 0.5461], ["Ga", 0.9994, 0.333, 0.545], ["N", 0.0, 0.5, 0.5314], ["N", 0.1667, 0.8333, 0.5314], ["N", 0.0, 0.0, 0.5314], ["N", 0.1667, 0.3333, 0.5314], ["N", 0.3333, 0.6667, 0.5314], ["N", 0.3333, 0.1667, 0.5314], ["N", 0.5, 0.5, 0.5314], ["N", 0.6667, 0.8333, 0.5314], ["N", 0.5, 0.0, 0.5314], ["N", 0.6667, 0.3333, 0.5314], ["N", 0.8333, 0.6667, 0.5314], ["N", 0.8333, 0.1667, 0.5314], ["Ga", 0.0, 0.5, 0.4895], ["Ga", 0.1667, 0.8333, 0.4895], ["Ga", 0.0, 0.0, 0.4895], ["Ga", 0.1667, 0.3333, 0.4895], ["Ga", 0.3333, 0.6667, 0.4895], ["Ga", 0.3333, 0.1667, 0.4895], ["Ga", 0.5, 0.5, 0.4895], ["Ga", 0.6667, 0.8333, 0.4895], ["Ga", 0.5, 0.0, 0.4895], ["Ga", 0.6667, 0.3333, 0.4895], ["Ga", 0.8333, 0.6667, 0.4895], ["Ga", 0.8333, 0.1667, 0.4895], ["N", 0.1667, 0.6667, 0.4758], ["N", 0.3333, 1.0, 0.4758], ["N", 0.1667, 0.1667, 0.4758], ["N", 0.3333, 0.5, 0.4758], ["N", 0.5, 0.8333, 0.4758], ["N", 0.5, 0.3333, 0.4758], ["N", 0.6667, 0.6667, 0.4758], ["N", 0.8333, 1.0, 0.4758], ["N", 0.6667, 0.1667, 0.4758], ["N", 0.8333, 0.5, 0.4758], ["N", 0.0, 0.8333, 0.4758], ["N", 1.0, 0.3333, 0.4758], ["Ga", 0.1667, 0.6667, 0.4339], ["Ga", 0.3333, 1.0, 0.4339], ["Ga", 0.1667, 0.1667, 0.4339], ["Ga", 0.3333, 0.5, 0.4339], ["Ga", 0.5, 0.8333, 0.4339], ["Ga", 0.5, 0.3333, 0.4339], ["Ga", 0.6667, 0.6667, 0.4339], ["Ga", 0.8333, 1.0, 0.4339], ["Ga", 0.6667, 0.1667, 0.4339], ["Ga", 0.8333, 0.5, 0.4339], ["Ga", 0.0, 0.8333, 0.4339], ["Ga", 1.0, 0.3333, 0.4339], ["N", 0.0, 0.5, 0.4202], ["N", 0.1667, 0.8333, 0.4202], ["N", 0.0, 0.0, 0.4202], ["N", 0.1667, 0.3333, 0.4202], ["N", 0.3333, 0.6667, 0.4202], ["N", 0.3333, 0.1667, 0.4202], ["N", 0.5, 0.5, 0.4202], ["N", 0.6667, 0.8333, 0.4202], ["N", 0.5, 0.0, 0.4202], ["N", 0.6667, 0.3333, 0.4202], ["N", 0.8333, 0.6667, 0.4202], ["N", 0.8333, 0.1667, 0.4202], ["Ga", 0.0, 0.5, 0.3783], ["Ga", 0.1667, 0.8333, 0.3783], ["Ga", 0.0, 0.0, 0.3783], ["Ga", 0.1667, 0.3333, 0.3783], ["Ga", 0.3333, 0.6667, 0.3783], ["Ga", 0.3333, 0.1667, 0.3783], ["Ga", 0.5, 0.5, 0.3783], ["Ga", 0.6667, 0.8333, 0.3783], ["Ga", 0.5, 0.0, 0.3783], ["Ga", 0.6667, 0.3333, 0.3783], ["Ga", 0.8333, 0.6667, 0.3783], ["Ga", 0.8333, 0.1667, 0.3783], ["N", 0.1667, 0.6667, 0.3646], ["N", 0.3333, 1.0, 0.3646], ["N", 0.1667, 0.1667, 0.3646], ["N", 0.3333, 0.5, 0.3646], ["N", 0.5, 0.8333, 0.3646], ["N", 0.5, 0.3333, 0.3646], ["N", 0.6667, 0.6667, 0.3646], ["N", 0.8333, 1.0, 0.3646], ["N", 0.6667, 0.1667, 0.3646], ["N", 0.8333, 0.5, 0.3646], ["N", 0.0, 0.8333, 0.3646], ["N", 1.0, 0.3333, 0.3646], ["H", 0.3333, 1.0, 0.3428], ["H", 0.1667, 0.1667, 0.3428], ["H", 0.3333, 0.5, 0.3428], ["H", 0.5, 0.8333, 0.3428], ["H", 0.6667, 0.6667, 0.3428], ["H", 0.6667, 0.1667, 0.3428], ["H", 0.8333, 0.5, 0.3428], ["H", 0.0, 0.8333, 0.3428], ["H", 1.0, 0.3333, 0.3428], ["Ga", 0.0037, 0.4996, 0.0007], ["Ga", 0.1663, 0.8307, 0.9983], ["Ga", 0.0033, 0.002, 0.0009], ["Ga", 0.1708, 0.3353, 0.0015], ["Ga", 0.3366, 0.6661, 1.0], ["Ga", 0.3312, 0.1648, 0.9998], ["Ga", 0.5028, 0.4998, 0.9987], ["Ga", 0.6696, 0.8341, 0.0006], ["Ga", 0.498, 0.9996, 0.001], ["Ga", 0.6653, 0.3303, 0.0003], ["Ga", 0.8341, 0.6695, 0.0011], ["Ga", 0.8348, 0.1659, 0.0007], ["N", 0.1704, 0.668, 0.0136], ["N", 0.3305, 0.9975, 0.0136], ["N", 0.168, 0.1677, 0.0144], ["N", 0.3384, 0.5015, 0.014], ["N", 0.5022, 0.8343, 0.0134], ["N", 0.4989, 0.3313, 0.0134], ["N", 0.6672, 0.6664, 0.0141], ["N", 0.8355, 0.9999, 0.0142], ["N", 0.6665, 0.165, 0.0143], ["N", 0.8343, 0.5, 0.0128], ["N", 0.0037, 0.8347, 0.0138], ["N", 0.0016, 0.333, 0.014], ["Ga", 0.1677, 0.6677, 0.0553], ["Ga", 0.3324, 0.9995, 0.0553], ["Ga", 0.167, 0.1668, 0.0558], ["Ga", 0.3347, 0.5005, 0.0555], ["Ga", 0.5003, 0.8334, 0.0554], ["Ga", 0.4995, 0.3332, 0.0552], ["Ga", 0.6662, 0.6662, 0.0556], ["Ga", 0.8336, 1.0, 0.0557], ["Ga", 0.6665, 0.1664, 0.0557], ["Ga", 0.8333, 0.4999, 0.0553], ["Ga", 0.0012, 0.8338, 0.0555], ["Ga", 0.0002, 0.3332, 0.0557], ["N", 0.0, 0.5, 0.0693], ["N", 0.1667, 0.8333, 0.0693], ["N", 0.0, 0.0, 0.0693], ["N", 0.1667, 0.3333, 0.0693], ["N", 0.3333, 0.6667, 0.0693], ["N", 0.3333, 0.1667, 0.0693], ["N", 0.5, 0.5, 0.0693], ["N", 0.6667, 0.8333, 0.0693], ["N", 0.5, 0.0, 0.0693], ["N", 0.6667, 0.3333, 0.0693], ["N", 0.8333, 0.6667, 0.0693], ["N", 0.8333, 0.1667, 0.0693], ["Ga", 0.0, 0.5, 0.1112], ["Ga", 0.1667, 0.8333, 0.1112], ["Ga", 0.0, 0.0, 0.1112], ["Ga", 0.1667, 0.3333, 0.1112], ["Ga", 0.3333, 0.6667, 0.1112], ["Ga", 0.3333, 0.1667, 0.1112], ["Ga", 0.5, 0.5, 0.1112], ["Ga", 0.6667, 0.8333, 0.1112], ["Ga", 0.5, 0.0, 0.1112], ["Ga", 0.6667, 0.3333, 0.1112], ["Ga", 0.8333, 0.6667, 0.1112], ["Ga", 0.8333, 0.1667, 0.1112], ["N", 0.1667, 0.6667, 0.1249], ["N", 0.3333, 1.0, 0.1249], ["N", 0.1667, 0.1667, 0.1249], ["N", 0.3333, 0.5, 0.1249], ["N", 0.5, 0.8333, 0.1249], ["N", 0.5, 0.3333, 0.1249], ["N", 0.6667, 0.6667, 0.1249], ["N", 0.8333, 1.0, 0.1249], ["N", 0.6667, 0.1667, 0.1249], ["N", 0.8333, 0.5, 0.1249], ["N", 0.0, 0.8333, 0.1249], ["N", 1.0, 0.3333, 0.1249], ["Ga", 0.1667, 0.6667, 0.1668], ["Ga", 0.3333, 1.0, 0.1668], ["Ga", 0.1667, 0.1667, 0.1668], ["Ga", 0.3333, 0.5, 0.1668], ["Ga", 0.5, 0.8333, 0.1668], ["Ga", 0.5, 0.3333, 0.1668], ["Ga", 0.6667, 0.6667, 0.1668], ["Ga", 0.8333, 1.0, 0.1668], ["Ga", 0.6667, 0.1667, 0.1668], ["Ga", 0.8333, 0.5, 0.1668], ["Ga", 0.0, 0.8333, 0.1668], ["Ga", 1.0, 0.3333, 0.1668], ["N", 0.0, 0.5, 0.1805], ["N", 0.1667, 0.8333, 0.1805], ["N", 0.0, 0.0, 0.1805], ["N", 0.1667, 0.3333, 0.1805], ["N", 0.3333, 0.6667, 0.1805], ["N", 0.3333, 0.1667, 0.1805], ["N", 0.5, 0.5, 0.1805], ["N", 0.6667, 0.8333, 0.1805], ["N", 0.5, 0.0, 0.1805], ["N", 0.6667, 0.3333, 0.1805], ["N", 0.8333, 0.6667, 0.1805], ["N", 0.8333, 0.1667, 0.1805], ["Ga", 0.0, 0.5, 0.2224], ["Ga", 0.1667, 0.8333, 0.2224], ["Ga", 0.0, 0.0, 0.2224], ["Ga", 0.1667, 0.3333, 0.2224], ["Ga", 0.3333, 0.6667, 0.2224], ["Ga", 0.3333, 0.1667, 0.2224], ["Ga", 0.5, 0.5, 0.2224], ["Ga", 0.6667, 0.8333, 0.2224], ["Ga", 0.5, 0.0, 0.2224], ["Ga", 0.6667, 0.3333, 0.2224], ["Ga", 0.8333, 0.6667, 0.2224], ["Ga", 0.8333, 0.1667, 0.2224], ["N", 0.1667, 0.6667, 0.2361], ["N", 0.3333, 1.0, 0.2361], ["N", 0.1667, 0.1667, 0.2361], ["N", 0.3333, 0.5, 0.2361], ["N", 0.5, 0.8333, 0.2361], ["N", 0.5, 0.3333, 0.2361], ["N", 0.6667, 0.6667, 0.2361], ["N", 0.8333, 1.0, 0.2361], ["N", 0.6667, 0.1667, 0.2361], ["N", 0.8333, 0.5, 0.2361], ["N", 0.0, 0.8333, 0.2361], ["N", 1.0, 0.3333, 0.2361], ["H", 0.3333, 1.0, 0.258], ["H", 0.1667, 0.1667, 0.258], ["H", 0.3333, 0.5, 0.258], ["H", 0.5, 0.8333, 0.258], ["H", 0.6667, 0.6667, 0.258], ["H", 0.6667, 0.1667, 0.258], ["H", 0.8333, 0.5, 0.258], ["H", 0.0, 0.8333, 0.258], ["H", 1.0, 0.3333, 0.258], ["Zr", 0.9609, 0.1819, 0.6632], ["O", 0.0845, 0.3011, 0.9123], ["Zr", 0.8525, 0.8528, 0.9359], ["O", 0.4384, 0.8738, 0.8459], ["Zr", 0.2031, 0.6798, 0.6656], ["O", 0.0411, 0.9446, 0.7188], ["O", 0.5001, 0.4951, 0.6412], ["La", 0.1147, 0.5768, 0.7754], ["O", 0.3043, 0.1443, 0.9605], ["O", 0.9641, 0.3578, 0.7489], ["O", 0.6088, 0.5155, 0.7657], ["O", 0.6944, 0.4999, 0.6878], ["Zr", 0.5556, 0.3836, 0.9315], ["Zr", 0.6646, 0.1449, 0.9388], ["Zr", 0.9802, 0.2026, 0.7681], ["Zr", 0.4439, 0.703, 0.8183], ["Zr", 0.5138, 0.7452, 0.9305], ["O", 0.6661, 0.7128, 0.9113], ["Zr", 0.5554, 0.0149, 0.8751], ["O", 0.7785, 0.4866, 0.9177], ["O", 0.8896, 0.342, 0.684], ["O", 0.9049, 0.5143, 0.8042], ["O", 0.1656, 0.8241, 0.9577], ["O", 0.0214, 0.5288, 0.6381], ["O", 0.0044, 0.0119, 0.9611], ["O", 0.2882, 0.3143, 0.8574], ["O", 0.4032, 0.8277, 0.6853], ["O", 0.7641, 0.2022, 0.8988], ["O", 0.083, 0.3433, 0.799], ["O", 0.7639, 0.7545, 0.7048], ["O", 0.8562, 0.6986, 0.9617], ["O", 0.3521, 0.3118, 0.9158], ["Zr", 0.2232, 0.1682, 0.7207], ["O", 0.0054, 0.3448, 0.8592], ["Zr", 0.1857, 0.3919, 0.8349], ["O", 0.2246, 0.5363, 0.6909], ["O", 0.8377, 0.8097, 0.8577], ["O", 0.4375, 0.2615, 0.7981], ["Zr", 0.828, 0.9539, 0.8274], ["O", 0.6489, 0.3054, 0.9611], ["La", 0.3947, 0.9686, 0.7302], ["O", 0.7992, 0.139, 0.6383], ["O", 0.067, 0.5664, 0.9082], ["Zr", 0.6547, 0.63, 0.8703], ["O", 0.4894, 0.6041, 0.691], ["O", 0.242, 0.0088, 0.7599], ["O", 0.8292, 0.6689, 0.642], ["O", 0.1813, 0.342, 0.9622], ["O", 0.7379, 0.0222, 0.8591], ["O", 0.91, 0.6825, 0.75], ["Zr", 0.9256, 0.1709, 0.8823], ["Zr", 0.663, 0.6635, 0.6663], ["O", 0.9567, 0.0247, 0.9073], ["Zr", 0.3194, 0.4626, 0.6647], ["O", 0.4821, 0.0013, 0.961], ["O", 0.7802, 0.0228, 0.6859], ["O", 0.6972, 0.3606, 0.6391], ["La", 0.6692, 0.3487, 0.7882], ["Zr", 0.1554, 0.182, 0.9337], ["O", 0.9712, 0.792, 0.911], ["O", 0.2524, 0.7252, 0.7365], ["O", 0.57, 0.4225, 0.8852], ["O", 0.7325, 0.3852, 0.7375], ["Zr", 0.8584, 0.961, 0.7185], ["La", 0.2275, 0.7076, 0.8732], ["O", 0.3372, 0.6133, 0.9073], ["O", 0.0265, 0.1582, 0.7042], ["O", 0.1747, 0.2278, 0.7598], ["Zr", 0.9622, 0.6286, 0.9348], ["O", 0.1376, 0.3268, 0.6403], ["Zr", 0.3185, 0.9906, 0.9351], ["O", 0.5055, 0.1763, 0.9154], ["Zr", 0.8628, 0.5011, 0.6639], ["La", 0.4844, 0.241, 0.6689], ["O", 0.5205, 0.6731, 0.8558], ["Zr", 0.1735, 0.4922, 0.9343], ["Zr", 0.3876, 0.3831, 0.7717], ["O", 0.5991, 0.1203, 0.6976], ["O", 0.0499, 0.7555, 0.8573], ["Zr", 0.5926, 0.9717, 0.667], ["O", 0.0299, 0.674, 0.6832], ["O", 0.2985, 0.2977, 0.6856], ["O", 0.4218, 0.8298, 0.7887], ["O", 0.9349, 0.8654, 0.8049], ["O", 0.0272, 0.5148, 0.9613], ["O", 0.0058, 0.0846, 0.852], ["O", 0.6485, 0.8239, 0.8044], ["Zr", 0.0339, 0.8796, 0.7637], ["O", 0.9135, 0.9791, 0.7603], ["O", 0.9874, 0.0285, 0.6423], ["Zr", 0.9323, 0.6944, 0.8223], ["O", 0.6422, 0.8166, 0.6434], ["O", 0.4154, 0.2941, 0.7357], ["O", 0.2019, 0.826, 0.6383], ["O", 0.5275, 0.4993, 0.9599], ["O", 0.3159, 0.6259, 0.6382], ["O", 0.5947, 0.9404, 0.9152], ["Zr", 0.7294, 0.569, 0.7309], ["Zr", 0.3752, 0.2218, 0.8766], ["O", 0.2296, 0.5957, 0.8309], ["O", 0.2983, 0.0542, 0.6973], ["O", 0.3751, 0.4976, 0.8086], ["O", 0.3475, 0.6544, 0.9605], ["O", 0.824, 0.0941, 0.7989], ["O", 0.552, 0.1821, 0.8566], ["O", 0.5637, 0.845, 0.7371], ["O", 0.8148, 0.1591, 0.9619], ["O", 0.7404, 0.546, 0.8413], ["O", 0.3377, 0.5273, 0.7525], ["La", 0.1024, 0.9252, 0.6667], ["O", 0.2084, 0.0563, 0.9061], ["Zr", 0.0527, 0.9384, 0.8742], ["Zr", 0.7922, 0.2582, 0.7201], ["Zr", 0.6332, 0.9567, 0.7741], ["O", 0.2422, 0.0378, 0.8523], ["O", 0.3001, 0.1319, 0.639], ["O", 0.6784, 0.829, 0.9609], ["Zr", 0.3866, 0.6634, 0.7224], ["La", 0.7734, 0.3907, 0.8718], ["O", 0.3548, 0.9086, 0.8998], ["La", 0.3457, 0.0069, 0.8076], ["O", 0.7886, 0.0943, 0.7417], ["O", 0.1145, 0.7861, 0.7949], ["O", 0.5683, 0.1006, 0.7743], ["O", 0.5106, 0.038, 0.6388]]}, "definitions": "The barrier for holes is the channel's valence edge less the insulator's, and that for electrons is the insulator's conduction edge less the channel's. By our own rule, the glass's valence edge passes over one filled level for every 20 anions, which in oxides usually puts it 0.2 to 0.7 eV under the highest, and with nitrogen can put it further. Its conduction edge passes over up to as many empty levels that are spread over fewer than ten atoms.", "run_times": ["r²SCAN and HSE06 on the channel's crystal (4 atoms): 11 s on 16 vCPUs (Intel Xeon).", "melt, quench and vibrations of the glass with PET-MAD, 6 runs (87 atoms): 1,608 to 2,473 s each on 4 vCPUs (AMD EPYC).", "r²SCAN relaxation of the glass in the DFT code, 6 runs (87 atoms): 138 to 310 s each on 16 vCPUs (AMD EPYC, Intel Xeon).", "levels of the glass in the DFT code, once with HSE06 and twice with dielectric-dependent PBE0, 6 runs (87 atoms): 218 to 367 s each on 16 vCPUs (AMD EPYC, Intel Xeon).", "melt and quench of the insulator on the channel with PET-MAD, 10 runs (293 atoms): 1,177 to 1,541 s each on 16 vCPUs (AMD EPYC).", "r²SCAN relaxation of the stack in the DFT code, 10 runs (383 atoms): 497 to 1,915 s each on 16 vCPUs (Intel Xeon)."]}